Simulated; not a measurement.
{"formula": "Mg5AgSn4", "space_group": "P4/mmm", "property": "optical response and colour of a metal", "method": {"name": "r²SCAN", "program": "dft", "known_error": "In our tests on 21 metals, its reflectance near 633 nm missed the measured one by 4 percentage points in the median, but by 19 to 28 in copper, TiN and AuAl₂, and in an earlier test by 38 in VN."}, "notes": ["The spectrum is that of independent particles, without local fields or spin–orbit coupling. The free electrons' damping isn't calculated, but taken as 0.1 eV. The transitions between bands are smeared by 0.1 eV, and their lifetimes, which would smooth peaks and dips, are left out.", "A reflectance is a flat surface's at normal incidence, and the colour is that of its mirror reflection in daylight. They and ε are means over polarisations. The film is free-standing and has that mean ε, and the sunlight is AM1.5G. The sphere is far smaller than the wavelength, and a value for a range is a mean over photon energy.", "The lowest plasmon is taken as the first energy at which ε₁ rises through zero with an ε₂ under 2, or under 5 if that zero is sharp. The strongest peak of energy loss can lie far higher. Over 8 eV ε₁ often grazes zero, so the plasmon can be many eV wide, and another zero could have counted. Its energy hasn't been tested against measurement.", "The remaining notes are on the crystal's structure and ground state.", "r²SCAN puts grey tin, the reference for Sn, about 0.1 eV per atom too far below white tin, the metal (against the real difference in Mehl et al., arXiv:2010.07168). So a metal's formation energy can be about 0.1 eV too high for each Sn atom, as our fit to measured intermetallics also finds, with a wide scatter. That changes its energy above the hull only where elemental Sn is a competing phase."], "structure": {"cell": {"a": 3.288, "c": 20.747}, "sites": [["Mg", "1a", 0, 0, 0], ["Mg", "2g", 0, 0, 0.208], ["Mg", "2g", 0, 0, 0.419], ["Ag", "1d", 0.5, 0.5, 0.5], ["Sn", "2h", 0.5, 0.5, 0.1039], ["Sn", "2h", 0.5, 0.5, 0.3124]], "relaxed_in": "r²SCAN", "starting_structure": "a calculated one from the Alexandria database"}, "values": {"unscreened_plasma_energy_of_free_electrons_eV": 8.38, "least_unscreened_plasma_energy_over_polarisations_eV": 5.89, "polarisation_of_plasmon_and_onset": "across c", "lowest_plasmon_eV": 12.51, "interband_onset_eV": null, "reflectance_percent": {"450 nm": 79, "550 nm": 81, "633 nm": 80, "650 nm": 82}, "permittivity_at_633_nm": {"ε1": -23, "ε2": 16}, "interband_ε2": {"0.5 eV": 94, "0.75 eV": 39, "1 eV": 22, "1.25 eV": 27, "1.5 eV": 25, "2 eV": 16, "3 eV": 8.1, "5 eV": 2.3}, "plasmonic_quality_−ε1/ε2_at_633_nm": 1.4, "colour_CIELAB": {"L*": 92, "a*": -1, "b*": 2, "C*": 2}, "sunlight_absorbed_by_an_opaque_piece_percent": 16, "daylight_through_a_10_nm_film_percent": 21, "width_of_hyperbolic_range_eV": 0.0, "absorption_of_a_small_sphere_in_water_um2_per_um3": {"400 to 700 nm": 11, "700 to 1350 nm": 1.4}, "mean_interband_ε2_from_800_to_2500_nm": 36}, "ground_state": {"method": "r²SCAN", "program": "dft", "energy_above_hull_meV_per_atom": 112, "magnetic_order": "none"}, "notes_on_the_results": {"notes": ["The free electrons' plasma energy is 8.38 eV (9.4 across c and 5.9 along c). The plasmon is given for light polarised across c, where the crystal conducts best. With the transitions between bands, the lowest plasmon lies at 12.51 eV, where that polarisation's ε₁ rises through zero and ε₂, with the free electrons' part, is 0.26.", "Up to 8 eV, the mean ε₂ of the transitions between bands has a local peak of 11 at 3.4 eV. For light polarised across c, the ε₂ of the transitions between bands is already over 1 at 0.3 eV, the lowest energy that is looked at, so no onset is given. A clear window, in which it stays under 1 just above the plasmon, is looked for only where the plasmon lies under 5 eV.", "Between 0.5 and 5 eV, a small sphere of it in water absorbs with its most prominent peak at 3.12 eV, where its cross-section for each volume is 29 μm² per μm³ and ε is −5.2 + 8.9i for the polarisation that absorbs most. By 5 eV that cross-section has risen further, to 80. The sphere's plasmon needs ε₁ near −3.5 and a small ε₂.", "From 1.09 eV to 1.24 eV, ε₁ is negative for one polarisation and positive for another. But to count as hyperbolic it has to be larger in size than ε₂ in both, and no such range is 0.05 eV wide. Within that stretch it comes nearest at 1.16 eV, where ε is −82 + 17i across c and 7.6 + 50i along c."]}, "run_times": {"this_property": ["r²SCAN single point with independent-particle optics (10 atoms, 507 k-points, 130 bands, k·p interpolation between the k-points): 2.6 min on 4 vCPUs (AMD EPYC)."]}}